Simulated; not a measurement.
{"formula": "CsZnScTe3", "space_group": "Cmcm", "property": "Bader charges", "method": {"name": "r²SCAN+rVV10, with Bader's analysis of the density", "program": "our DFT code", "known_error": "In our tests on over 100 crystals, our DFT code's and VASP's mean charges of an element differed by 0.01 e in the median, and by about 0.3 e at most, in perchlorates, where our DFT code's match a calculation with all the electrons."}, "notes": ["Sites are numbered by element in the order of the structure's list, and are given only where an element's atoms differ by 0.05 e or more.", "A Bader charge is not an oxidation state: in a salt it's usually smaller, and in an alloy it also counts how the atoms share the space.", "Our own script averages the atoms' charges, and gives any maximum of the density on a bond between two like atoms of a non-metal or metalloid to those atoms.", "The values leave out spin–orbit coupling.", "The remaining notes are on the crystal's structure and ground state.", "The gap in r²SCAN+rVV10 is typically 20 to 30% too narrow, by our tests.", "With spin–orbit coupling a gap in r²SCAN+rVV10 is usually too narrow, so it needn't be nearer the real one than the gap without."], "structure": {"cell": {"a": 4.257, "b": 16.747, "c": 11.245}, "sites": [["Cs", "4c", 0, 0.2525, 0.25], ["Zn", "4c", 0, 0.539, 0.25], ["Sc", "4a", 0, 0, 0], ["Te", "4c", 0, 0.9415, 0.25], ["Te", "8f", 0, 0.3822, 0.5491]], "relaxed_in": "r²SCAN+rVV10", "starting_structure": "a calculated one, made by putting other elements into a structure from the Materials Project or the Crystallography Open Database and relaxing it with the learned potential PET-OMat"}, "values": {"mean_charges_e": {"Cs": 0.78, "Zn": 0.53, "Sc": 1.72, "Te": -1.01}, "charges_of_unlike_sites_e": {"Te1": -0.96, "Te2": -1.03}, "mean_basin_volumes_Å3": {"Cs": 38.3, "Zn": 15.8, "Sc": 11.9, "Te": 44.8}}, "ground_state": {"method": "r²SCAN+rVV10", "program": "our DFT code", "energy_above_hull_meV_per_atom": 0, "magnetic_order": "none"}, "run_times": {"this_property": ["Our DFT code, r²SCAN+rVV10 single point with Bader charges (12 atoms, 120 k-points): 49 s on 4 vCPUs (Intel Xeon)."]}}